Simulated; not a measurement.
{"series": "The ions of PH₃₋ₙ(OH)ₙ, in the gas", "what_changes": "the number of H ligands that OH replaces, n", "about": "These values are gathered from the members' own records, and the series may have further members that aren't given here. A pair of members is compared in the methods that have both. The methods disagree on it if two put it in opposite orders, each by more than any stated margin, and it's otherwise too close to tell if one is within that margin. Signs are counted likewise. A percentage is null where the mean size is within the margin. Agreement between methods doesn't show that they're right.", "quantities": [{"quantity": "the vertical ionisation energy, in eV", "methods_and_checks": ["Single points in PySCF, in a triple-zeta basis with diffuse functions (quadruple zeta for CCSD(T)), on ωB97X-D3(BJ) structures, with a shared spin–orbit shift and, unless the value is vertical, zero-point energy. A member may never have been made. The check that follows covers only the members that are marked as within it. On 58 measured vertical ionisation energies of main-group molecules (all closed-shell, and mostly halides, hydrides and organics), ωB97M-V is off by a mean of 0.14 eV (1.3%), which passes the limit of 3% that was set beforehand, as do its trends."], "members": [{"member": "PH3", "note": "It's within the check.", "ωB97M-V": 10.55, "PBE0-D3(BJ)": 10.45, "r²SCAN-D4": 10.41, "B2GP-PLYP-D3(BJ)": 10.44, "CCSD(T)": 10.56}, {"member": "PH2(OH)", "ωB97M-V": 9.99, "PBE0-D3(BJ)": 9.86, "r²SCAN-D4": 9.77, "B2GP-PLYP-D3(BJ)": 9.9, "CCSD(T)": 10.03}, {"member": "P(OH)3", "ωB97M-V": 9.92, "PBE0-D3(BJ)": 9.74, "r²SCAN-D4": 9.57, "B2GP-PLYP-D3(BJ)": 9.87, "CCSD(T)": 10.0}], "agreement": {"margin": 0.05, "all methods": {"on_each_member's_sign": {"agree": 3, "disagree": 0}, "on_each_pair's_order": {"agree": 2, "disagree": 0, "too_close_to_tell": 1}}, "PBE0-D3(BJ) against ωB97M-V": {"on_each_member's_sign": {"agree": 3, "disagree": 0}, "on_each_pair's_order": {"agree": 3, "disagree": 0}, "mean_difference": -0.137, "mean_absolute_difference_as_percent_of_the_mean_size": 1.3, "mean_absolute_difference_in_changes_between_members_as_percent_of_their_mean_size": 12.7}, "r²SCAN-D4 against ωB97M-V": {"on_each_member's_sign": {"agree": 3, "disagree": 0}, "on_each_pair's_order": {"agree": 3, "disagree": 0}, "mean_difference": -0.237, "mean_absolute_difference_as_percent_of_the_mean_size": 2.3, "mean_absolute_difference_in_changes_between_members_as_percent_of_their_mean_size": 33.3}, "B2GP-PLYP-D3(BJ) against ωB97M-V": {"on_each_member's_sign": {"agree": 3, "disagree": 0}, "on_each_pair's_order": {"agree": 2, "disagree": 0, "too_close_to_tell": 1}, "mean_difference": -0.0833, "mean_absolute_difference_as_percent_of_the_mean_size": 0.8, "mean_absolute_difference_in_changes_between_members_as_percent_of_their_mean_size": 9.5}, "CCSD(T) against ωB97M-V": {"on_each_member's_sign": {"agree": 3, "disagree": 0}, "on_each_pair's_order": {"agree": 2, "disagree": 0, "too_close_to_tell": 1}, "mean_difference": 0.0433, "mean_absolute_difference_as_percent_of_the_mean_size": 0.4, "mean_absolute_difference_in_changes_between_members_as_percent_of_their_mean_size": 11.1}}}, {"quantity": "the adiabatic ionisation energy, in eV", "methods_and_checks": ["Single points in PySCF, in a triple-zeta basis with diffuse functions (quadruple zeta for CCSD(T)), on ωB97X-D3(BJ) structures, with a shared spin–orbit shift and, unless the value is vertical, zero-point energy. A member may never have been made. Each ion has the lowest form that any start reached. Other isomers weren't searched for, and may lie lower. The check that follows covers only the members that are marked as within it. On 34 measured adiabatic ionisation energies of main-group molecules (mostly small hydrides, halides and alkyls, and none of Ga, In, Sn or Zn), ωB97M-V is off by a mean of 0.16 eV (1.6%), which passes the limit of 3% that was set beforehand, as do its trends."], "members": [{"member": "PH3", "ωB97M-V": 9.85, "PBE0-D3(BJ)": 9.72, "r²SCAN-D4": 9.68, "B2GP-PLYP-D3(BJ)": 9.68, "CCSD(T)": 9.81}, {"member": "PH2(OH)", "ωB97M-V": 9.18, "PBE0-D3(BJ)": 9.04, "r²SCAN-D4": 8.97, "B2GP-PLYP-D3(BJ)": 9.05, "CCSD(T)": 9.2}, {"member": "P(OH)3", "ωB97M-V": 8.9, "PBE0-D3(BJ)": 8.67, "r²SCAN-D4": 8.55, "B2GP-PLYP-D3(BJ)": 8.77, "CCSD(T)": 8.9}], "agreement": {"margin": 0.05, "all methods": {"on_each_member's_sign": {"agree": 3, "disagree": 0}, "on_each_pair's_order": {"agree": 3, "disagree": 0}}, "PBE0-D3(BJ) against ωB97M-V": {"on_each_member's_sign": {"agree": 3, "disagree": 0}, "on_each_pair's_order": {"agree": 3, "disagree": 0}, "mean_difference": -0.167, "mean_absolute_difference_as_percent_of_the_mean_size": 1.8, "mean_absolute_difference_in_changes_between_members_as_percent_of_their_mean_size": 10.5}, "r²SCAN-D4 against ωB97M-V": {"on_each_member's_sign": {"agree": 3, "disagree": 0}, "on_each_pair's_order": {"agree": 3, "disagree": 0}, "mean_difference": -0.243, "mean_absolute_difference_as_percent_of_the_mean_size": 2.6, "mean_absolute_difference_in_changes_between_members_as_percent_of_their_mean_size": 18.9}, "B2GP-PLYP-D3(BJ) against ωB97M-V": {"on_each_member's_sign": {"agree": 3, "disagree": 0}, "on_each_pair's_order": {"agree": 3, "disagree": 0}, "mean_difference": -0.143, "mean_absolute_difference_as_percent_of_the_mean_size": 1.5, "mean_absolute_difference_in_changes_between_members_as_percent_of_their_mean_size": 4.2}, "CCSD(T) against ωB97M-V": {"on_each_member's_sign": {"agree": 3, "disagree": 0}, "on_each_pair's_order": {"agree": 3, "disagree": 0}, "mean_difference": -0.00667, "mean_absolute_difference_as_percent_of_the_mean_size": 0.2, "mean_absolute_difference_in_changes_between_members_as_percent_of_their_mean_size": 6.3}}}, {"quantity": "the peak of the total cross section for ionisation by electrons, in Å²", "methods_and_checks": ["The binary-encounter-Bethe (BEB) model, on PySCF's Hartree–Fock orbitals with its threshold moved to DFT's ionisation energy, or on G₀W₀'s levels from ωB97X-D3(BJ). Both have core potentials beyond Ne. On 13 measured peak cross sections of main-group molecules (etchants, CO2 and halides of Si, Ga, Ge and Sn), BEB on Hartree–Fock's levels is off by a mean of 1.54 Å² (20.6%), and it misses the limits that were set beforehand (20% in values, 50% in their differences, and 85% of those with the right sign). On those 13, BEB on G₀W₀'s levels is off by 22.7%, and misses the limits too. On 7 more (alcohols, oxides of nitrogen and C2H2), which are too few to judge, the two are off by 12.5% and 20.6%, or 16.1% and 19.5% with a rough value for SiMe4."], "members": [{"member": "PH3", "BEB on Hartree–Fock's levels": 4.86, "BEB on G₀W₀'s levels": 5.08}, {"member": "PH2(OH)", "BEB on Hartree–Fock's levels": 5.8, "BEB on G₀W₀'s levels": 6.29}, {"member": "P(OH)3", "BEB on Hartree–Fock's levels": 7.89, "BEB on G₀W₀'s levels": 9.01}], "agreement": {"BEB on G₀W₀'s levels against BEB on Hartree–Fock's levels": {"on_each_member's_sign": {"agree": 3, "disagree": 0}, "on_each_pair's_order": {"agree": 3, "disagree": 0}, "mean_difference": 0.61, "mean_absolute_difference_as_percent_of_the_mean_size": 9.9, "mean_absolute_difference_in_changes_between_members_as_percent_of_their_mean_size": 29.7}}}, {"quantity": "the mean static electronic polarisability, in Å³", "methods_and_checks": ["ωB97M-V without its VV10 term, in PySCF, with all electrons in x2c-TZVPPall and diffuse functions. The polarisability is the electronic part alone, from the dipole in small static fields. The check that follows covers only the members that are marked as within it. On 16 measured polarisabilities (of hydrides, halides, three metallocenes and OsO4), ωB97M-V is off by a mean of 0.31 Å³ (3.6%), which passes the limit of 6% that was set beforehand, as do its trends."], "members": [{"member": "PH3", "note": "It's within the check.", "ωB97M-V": 4.53}, {"member": "PH2(OH)", "ωB97M-V": 4.96}, {"member": "P(OH)3", "ωB97M-V": 5.99}]}]}